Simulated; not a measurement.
{"formula": "C18H16N2S3", "space_group": "C2/c", "property": "band gap", "method": {"name": "HSE06, without phonons or spin–orbit coupling, but for the values that name the coupling", "program": "dft", "known_error": "In our tests on crystals of molecules or rare-gas atoms, HSE06's gap was 2 to 4.6 eV narrower than our G₀W₀'s and 3.8 narrower than one measured band gap, though 0.3 above one edge of absorption."}, "notes": ["Coordinates of k are in the reciprocal axes of the conventional cell."], "values": {"band_gap_eV": 4.32, "gap_type": "direct", "valence_top_at": "zone-boundary point k = (0.5, 0.5, 0)", "conduction_bottom_at": "zone-boundary point k = (0.5, 0.5, 0)", "least_direct_gap_eV": 4.32, "band_gap_with_spin_orbit_eV": 4.31}, "structure": {"cell": {"a": 30.809, "b": 4.893, "c": 11.081, "beta": 110.59}, "sites": [["C", "8f", 0.0475, 0.015, 0.319], ["C", "8f", 0.0472, 0.1132, 0.9436], ["C", "8f", 0.0861, 0.3097, 0.9993], ["C", "8f", 0.1398, 0.3533, 0.6356], ["C", "8f", 0.1464, 0.4265, 0.5199], ["C", "8f", 0.1672, 0.1573, 0.7188], ["C", "8f", 0.1811, 0.298, 0.4871], ["C", "8f", 0.2012, 0.0301, 0.6835], ["C", "8f", 0.208, 0.099, 0.5686], ["H", "8f", 0.0147, 0.2229, 0.928], ["H", "8f", 0.0465, 0.1421, 0.7481], ["H", "8f", 0.0492, 0.0468, 0.5144], ["H", "8f", 0.0791, 0.1325, 0.3362], ["H", "8f", 0.1615, 0.1053, 0.807], ["H", "8f", 0.1859, 0.3527, 0.3977], ["H", "8f", 0.223, 0.1253, 0.2455], ["H", "8f", 0.2345, -0.0063, 0.543], ["N", "8f", 0.1157, 0.3808, 0.946], ["S", "4e", 0, 0.252, 0.25], ["S", "8f", 0.0933, 0.4654, 0.1477]], "relaxed_in": "r²SCAN+rVV10", "starting_structure": "a measured one from the Crystallography Open Database"}, "ground_state": {"method": "r²SCAN+rVV10", "program": "dft", "energy_above_hull_meV_per_atom": 165, "band_gap_eV": 3.47, "magnetic_order": "none"}, "notes_on_the_results": {"notes": ["The gap with spin–orbit coupling is HSE06's, less the 0.01 eV that the coupling takes from the gap in r²SCAN on this structure."]}, "run_times": {"this_property": ["HSE06 single point with band energies (78 atoms, 10 k-points, bands at 4 k-points): 58 s on 32 vCPUs (Intel Xeon).", "r²SCAN single point, 2 runs (78 atoms): 11 s (15 k-points) and 19 s (48 k-points) on 16 vCPUs (Intel Xeon).", "r²SCAN single point with band energies, 2 runs (78 atoms, 15 k-points): 25 s (bands at 9 k-points) and 39 s (bands at 42 k-points) on 16 vCPUs (Intel Xeon).", "r²SCAN+SOC single point with band energies (78 atoms, 15 k-points, with a search for the band edges over many further k-points): 66 s on 16 vCPUs (Intel Xeon).", "Together these used 74 vCPU-minutes.", "Of these, the runs added for a study of the band edges with spin–orbit coupling (methods run: r²SCAN, r²SCAN+SOC) used 43 vCPU-minutes.", "A calculation may also rest on runs that weren't added for it."]}}